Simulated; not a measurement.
{"formula": "MgRhOsO6", "space_group": "P4_2nm", "property": "refractive index and optical absorption", "method": {"name": "r²SCAN by independent particles, moved to HSE06's gap, without excitons, local fields, phonons or spin–orbit coupling", "program": "dft", "known_error": "We have no test on magnets, and in our tests on 54 other crystals with direct gaps over 1.2 eV, it missed the refractive index measured below the gap by 3% on average."}, "notes": ["Spin–orbit coupling, which is left out, may change the gap and this spectrum.", "The onsets share the error of HSE06's gap. In our one test on a magnet of a 4d or 5d metal HSE06's gap was about 2 eV wider than the measured one, and in 44 magnetic insulators of 3d metals it missed by 0.7 eV on average.", "The remaining notes are on the crystal's structure and ground state.", "The ground state's band edges weren't searched for again with spin–orbit coupling, so its gap with that may be too wide. The ground state's two gaps alone don't show whether spin–orbit coupling has inverted the bands.", "The magnetic orders were compared without spin–orbit coupling, which is strong on Os, and can change which is lowest.", "r²SCAN can choose the wrong magnetic order, or give one to a crystal that really has none."], "caution": "Some of these results are doubtful; see the notes after them.", "values": {"refractive_index_at_long_wavelengths": 4.47, "electronic_permittivity": 20.0, "refractive_index_at_589_nm": 2.5, "refractive_index_at_589_nm_by_polarisation": {"across c": 2.51, "along c": 2.5}, "birefringence_at_long_wavelengths": 0.252, "birefringence_at_589_nm": 0.033, "abbe_number": null, "onset_of_direct_absorption_at_1_per_μm_eV": 0.8, "onset_above_band_gap_eV": 0.01, "onset_of_direct_absorption_at_10_per_μm_eV": 0.88, "direct_absorption_at_589_nm_per_μm": 61, "efficiency_of_an_ideal_solar_cell_0.5_μm_thick_by_direct_absorption_percent": 25.5}, "structure": {"cell": {"a": 4.573, "c": 9.106}, "sites": [["Mg", "2a", 0, 0, 0], ["Rh", "2a", 0, 0, 0.3293], ["Os", "2a", 0, 0, 0.6683], ["O", "4c", 0.1855, 0.1855, 0.5051], ["O", "4c", 0.1959, 0.1959, 0.8226], ["O", "4c", 0.2085, 0.2085, 0.1676]], "relaxed_in": "r²SCAN", "starting_structure": "a calculated one from the Alexandria database"}, "ground_state": {"method": "r²SCAN", "program": "dft", "energy_above_hull_meV_per_atom": 6, "magnetic_order": "antiferromagnetic"}, "notes_on_the_results": {"notes": ["Every transition is moved up by 0.57 eV, which makes the least direct gap 0.80 eV, as in HSE06. That is also its band gap, to within 0.02 eV.", "The transition across r²SCAN's least direct gap is weak: its Kane energy 2|p|²/m is 0.26 eV, as a mean over polarisations (0.39 across c and 0.00 along c). That is summed over the 2 transitions within about 0.03 eV of the lowest. No transition at that point up to 3.0 eV higher has a mean Kane energy of 1 eV. But absorption is strong just above that gap, so the transition across the least direct gap doesn't describe the edge.", "Some polarisation reaches 1 per μm at 0.80 eV, and at 0.88 eV all of them do, a spread of 0.08 eV. By axis, it is first reached at 0.80 eV across c and 0.88 eV along c.", "Up to 8 eV, the mean ε₂, smoothed by 0.1 eV, has peaks of 24 at 1.3 eV, 7.9 at 3.7 eV and 6.3 at 7.0 eV.", "Light of 589 nm lies above the direct gap, so the index there is the real part of a complex one, which we haven't tested and which can change fast with the wavelength. The mean index doesn't rise from 656 nm to 486, where it is 3.22 and 1.74, so it has no Abbe number.", "Sunlight (AM1.5G) offers 55.0 mA/cm² above the band gap of 0.79 eV, of which a film 500 nm thick on a mirror, with no reflection at its front, absorbs 54.5. With only the radiative loss of a perfect absorber with that gap, a film's efficiency would be 25.5%. That is as uncertain as the absorption near the edge.", "The shift exceeds the gap that it corrects, so the strength of the absorption near the edge is uncertain. Where that absorption is strong, the index is uncertain too, even at long wavelengths. In a magnet one shift for all transitions is crude, and those within an ion's own shell, which colour many such crystals, are missing. Its magnetic order, with its orbitals, has less symmetry than the given structure, and so adds to any difference between polarisations. Domains, or warmth, would average that part out. If p, d or f levels of Os form a band edge, spin–orbit coupling mixes them, which can brighten a weak or forbidden transition, though not one that parity forbids, and can shrink the spread between polarisations.", "The order of its spins splits polarisations that the given structure makes alike, so the spread of the onsets is unsure, and the birefringence may owe something to that order.", "HSE06 can hold up moments and open a false gap in a compound of a 4d or 5d metal that is really a metal, as many ruthenates and molybdates are.", "The remaining notes are on the crystal's structure and ground state.", "Without a U, the gap in r²SCAN of a compound with moments on an open d shell can be several times too narrow."]}, "run_times": {"this_property": ["HSE06 single point with band energies, 3 runs (36 atoms, 30 k-points, bands at 7 k-points, spin-polarised): 2.5 to 3.3 min each on 32 vCPUs (Intel Xeon), summing to 8.6 min.", "PBEsol+U single point, 6 runs (36 atoms, 12 k-points, spin-polarised): 32 to 40 s each on 4 vCPUs (Intel Xeon), summing to 3.5 min.", "PBEsol+U search for the lowest filling of the orbitals (36 atoms, 12 k-points, spin-polarised, light settings): 1.8 min on 4 vCPUs (Intel Xeon).", "r²SCAN single point with independent-particle optics (36 atoms, 256 k-points, 289 bands, k·p interpolation between the k-points, spin-polarised): 13 min on 16 vCPUs (Intel Xeon).", "r²SCAN single point with independent-particle optics (36 atoms, 256 k-points, 1 k-point for the optics, 81 empty bands, spin-polarised): 4.9 min on 16 vCPUs (Intel Xeon).", "Together these used 9.6 vCPU-hours."]}}